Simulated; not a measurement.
{"formula": "C16H12F4N2O3S", "space_group": "P-1", "property": "Bader charges", "method": {"name": "r²SCAN+rVV10, with Bader's analysis of the density", "program": "our DFT code", "known_error": "In our tests on over 100 crystals, our DFT code's and VASP's mean charges of an element differed by 0.01 e in the median, and by about 0.3 e at most, in perchlorates, where our DFT code's match a calculation with all the electrons."}, "notes": ["Sites are numbered by element in the order of the structure's list, and are given only where an element's atoms differ by 0.05 e or more.", "A Bader charge is not an oxidation state: in a salt it's usually smaller, and in an alloy it also counts how the atoms share the space.", "Our own script averages the atoms' charges, and gives any maximum of the density on a bond between two like atoms of a non-metal or metalloid to those atoms.", "The remaining notes are on the crystal's structure and ground state.", "In a crystal of molecules, the gap in r²SCAN+rVV10 was typically 35 to 45% narrower than by G₀W₀ in our tests."], "values": {"mean_charges_e": {"C": 0.39, "H": 0.2, "O": -1.21, "N": -1.27, "S": 0.3, "F": -0.68}, "charges_of_unlike_sites_e": {"C1": -0.03, "C2": -0.04, "C3": 0.01, "C4": -0.27, "C5": 2.01, "C6": 1.87, "C7": 1.02, "C8": -0.23, "C9": -0.02, "C10": 0.42, "C11": 0.03, "C12": 1.01, "C13": 0.42, "C14": 0.0, "C15": 0.0, "C16": -0.01, "H1": 0.09, "H2": 0.12, "H3": 0.13, "H4": 0.52, "H5": 0.07, "H6": 0.64, "H7": 0.05, "H8": 0.47, "H9": 0.09, "H10": 0.08, "H11": 0.09, "H12": 0.07, "O1": -1.27, "O2": -1.19, "O3": -1.17, "N1": -1.32, "N2": -1.23}, "mean_basin_volumes_Å3": {"C": 8.9, "H": 5.2, "O": 16.2, "N": 13.0, "S": 27.4, "F": 14.9}}, "structure": {"cell": {"a": 6.532, "b": 10.367, "c": 12.081, "alpha": 77.43, "beta": 79.48, "gamma": 72.45}, "sites": [["C", "2i", -0.0087, 0.4735, 0.3438], ["C", "2i", 0.084, 0.3337, 0.3446], ["C", "2i", 0.1115, 0.5566, 0.36], ["C", "2i", 0.2087, 0.5922, 0.0636], ["C", "2i", 0.2421, 0.9291, 0.378], ["C", "2i", 0.2708, 0.128, 0.836], ["C", "2i", 0.2995, 0.8488, 0.7867], ["C", "2i", 0.3034, 0.756, 0.8953], ["C", "2i", 0.2984, 0.2737, 0.3651], ["C", "2i", 0.3245, 0.4943, 0.3776], ["C", "2i", 0.3846, 0.6329, 0.0745], ["C", "2i", 0.4027, 0.0753, 0.7273], ["C", "2i", 0.401, 0.1212, 0.3702], ["C", "2i", 0.421, 0.3552, 0.3828], ["C", "2i", 0.4396, 0.7256, 0.9783], ["C", "2i", 0.4825, 0.916, 0.7464], ["H", "2i", -0.011, 0.2703, 0.3312], ["H", "2i", 0.0427, 0.6652, 0.3613], ["H", "2i", 0.1338, 0.5218, 0.1248], ["H", "2i", 0.1118, 0.081, 0.4687], ["H", "2i", 0.1771, 0.4813, 0.6687], ["H", "2i", 0.1507, 0.0985, 0.6463], ["H", "2i", 0.3996, 0.1164, 0.1928], ["H", "2i", 0.4293, 0.7755, 0.3002], ["H", "2i", 0.4136, 0.6885, 0.5979], ["H", "2i", 0.4713, 0.5957, 0.1484], ["H", "2i", 0.4274, 0.2301, 0.0294], ["H", "2i", 0.4758, 0.9111, 0.5714], ["O", "2i", 0.1007, 0.8676, 0.4176], ["O", "2i", 0.1551, 0.873, 0.7266], ["O", "2i", 0.2781, 0.1331, 0.6374], ["N", "2i", 0.2399, 0.0453, 0.4098], ["N", "2i", 0.4069, 0.8771, 0.2972], ["S", "2i", 0.1078, 0.6675, 0.9377], ["F", "2i", 0.0701, 0.1138, 0.8508], ["F", "2i", 0.2538, 0.2627, 0.8277], ["F", "2i", 0.3614, 0.0618, 0.9309], ["F", "2i", 0.4463, 0.5743, 0.3912]], "relaxed_in": "r²SCAN+rVV10", "starting_structure": "a measured one from the Crystallography Open Database"}, "ground_state": {"method": "r²SCAN+rVV10", "program": "our DFT code", "energy_above_hull_meV_per_atom": 273, "magnetic_order": "none"}, "notes_on_the_results": {"notes": ["The basins leave out 3% of the cell, where the density is under 0.001 electrons per bohr³.", "The remaining notes are on the crystal's structure and ground state.", "Its volume ends 5% smaller than in the measured structure from which it began. The calculation leaves out thermal and zero-point expansion."]}, "run_times": {"this_property": ["Our DFT code, r²SCAN+rVV10 single point with Bader charges (76 atoms, 60 k-points): 79 s on 16 vCPUs (Intel Xeon)."]}}